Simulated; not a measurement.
{"formula": "RbRhNpSe3", "space_group": "P2_1/m", "property": "electric field gradients and quadrupole couplings", "method": {"name": "r²SCAN+rVV10", "program": "dft", "known_error": "In our tests on 74 crystals, none a known magnet or with a U, 83 quadrupole couplings lay typically 10% from the measured ones, but small ones can be far off, and in four salts with nearly degenerate d orbitals Fe's Mössbauer splittings were mostly 1.6 to 3 times too large."}, "notes": ["The gradients are for atoms at rest. Vzz is the tensor's principal value of largest size. A coupling is the size of eQVzz/h, for the isotope's tabulated quadrupole moment Q (Stone, IAEA, INDC(NDS)-0833, 2021). A site's number counts its element's sites in the structure's order.", "Spin–orbit coupling is left out, which can move the gradients at and beside Np. In our tests it moved some heavy elements' by next to nothing, and Bi's in Bi₂Se₃ by over half.", "The gradients are those of the magnetic state, whose order, uneven filling of the orbitals or slight distortion can give a site a gradient or an asymmetry that the structure's symmetry forbids. Where it makes a site's atoms differ, the largest is given. An NQR line leaves out the hyperfine field of that order, which would split it.", "The remaining notes are on the crystal's structure and ground state.", "A partly filled 5f shell has several states in r²SCAN, and a calculation can end in one that is up to 0.1 eV per atom above the lowest, with another gap and another ranking of the magnetic orders.", "The ground state's moments on neptunium are the spins alone, without the orbital moments that spin–orbit coupling brings. The real moments on neptunium, and their order, may be quite different, or they may vanish.", "r²SCAN puts the filled 5f levels of neptunium too high and the empty ones too low, which can close a gap.", "r²SCAN+rVV10 can give a metal moments that are too large, or that the real one lacks, and can choose the wrong order."], "caution": "Some of these results are doubtful; see the notes after them.", "structure": {"cell": {"a": 9.258, "b": 4.117, "c": 9.633, "beta": 108.52}, "sites": [["Rb", "2e", 0.1988, 0.25, 0.2391], ["Rh", "2e", 0.0803, 0.25, 0.5886], ["Np", "2e", 0.6773, 0.25, 0.1535], ["Se", "2e", 0.1171, 0.25, 0.8607], ["Se", "2e", 0.5419, 0.25, 0.8388], ["Se", "2e", 0.8043, 0.25, 0.4659]], "relaxed_in": "r²SCAN+rVV10", "starting_structure": "a calculated one from the Alexandria database"}, "values": {"sites": {"Rb": {"Vzz_1e21_V_per_m2": -2.97, "asymmetry": 0.09, "Vzz_axis": "at 37° to its shortest bond (to Se)", "isotope": "87Rb", "quadrupole_coupling_size_MHz": 9.58, "highest_NQR_line_MHz": 4.8}, "Rh": {"Vzz_1e21_V_per_m2": 6.11, "asymmetry": 0.95}, "Np": {"Vzz_1e21_V_per_m2": null}, "Se1": {"Vzz_1e21_V_per_m2": 19.0, "asymmetry": 0.06}, "Se2": {"Vzz_1e21_V_per_m2": 1.23, "asymmetry": 0.57}, "Se3": {"Vzz_1e21_V_per_m2": -15.6, "asymmetry": 0.31}}}, "ground_state": {"method": "r²SCAN+rVV10", "program": "dft", "energy_above_hull_meV_per_atom": 103, "magnetic_order": "antiferromagnetic"}, "notes_on_the_results": {"notes": ["In 10²¹ V/m², Vzz comes out as +7.36 (asymmetry 0.65) at Np. That isn't given as a value, since the f shell may be partly filled, and this calculation can't be relied on for which of its orbitals are filled.", "At Rh, Se1, Se2 and Se3, a coarser mesh of k-points may change the gradient by up to a quarter, or by 0.04 × 10²¹ V/m² where it is small.", "Where the asymmetry is near 1, Vzz's sign and axis say little."]}, "run_times": {"this_property": ["r²SCAN+rVV10 single point with electric field gradients, 2 runs (24 atoms, spin-polarised): 3.9 min (140 k-points) and 11 min (288 k-points) on 16 vCPUs (Intel Xeon)."]}}